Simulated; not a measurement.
{"formula": "C20H12CuN2O4", "space_group": "C2/c", "property": "one free layer's structure and bands, and the energy to peel it off the crystal", "method": {"name": "r²SCAN+rVV10, with HSE06 for the gap that is marked so", "program": "dft", "known_error": "Layers with moments or a Hubbard U are all but untested against measurement, and in our tests of r²SCAN+rVV10 on others its exfoliation energies lay within the wide scatter of measurements for three crystals and 35% under the one measurement for a fourth, the gaps of 11 monolayers were on average a fifth narrower than tunnelling spectra give on a substrate (which itself narrows them), and the ionisation energies of three dichalcogenides were within 0.15 eV of the usual values on a substrate, so that with the narrow gaps their affinities came out 0.4 to 0.6 eV too large, while wide-gap BN's ionisation energy was 1.5 eV too small. Those tests were all without HSE06."}, "notes": ["Here k is in the reciprocal vectors of the layer's cell.", "The layer's values leave out spin–orbit coupling.", "The free layer keeps the order of spins that it has within the crystal, and no other was tried.", "The shortest contact between the crystal's layers is H–H.", "The layer was relaxed with about 14 Å of vacuum between its images, keeping its symmetry, and wasn't tested for distortions or unstable vibrations. Its cell is converged to about 0.3% by its stress, with any steps made between relaxations in fixed cells.", "The space group and the ground state are the bulk crystal's, as are the sizes of the errors in the later notes, though their warnings about the method hold for the layer too.", "The remaining notes are on the crystal's structure and ground state.", "r²SCAN binds monovalent Cu in oxides too weakly against divalent Cu and the metal, by about 0.1 eV for each Cu atom in our test against measurement. So it makes Cu₂O unstable against CuO and Cu, though the real one is stable.", "Without a U, the gap in r²SCAN+rVV10 of a compound with moments on an open d shell can be several times too narrow.", "r²SCAN+rVV10 can choose the wrong magnetic order, or give one to a crystal that really has none."], "caution": "Some of these results are doubtful; see the notes after them.", "structure": {"free_layer": {"layer_group_in_its_standard_setting": "c211", "cell": {"a": 8.678, "b": 8.678, "gamma": 103.22}, "columns": ["element", "x", "y", "height_Å", "moment_within_its_sphere_μB"], "atoms": [["N", 0.4111, 0.2092, -0.418, 0.05], ["N", 0.2092, 0.4111, 0.418, 0.05], ["H", 0.5672, 0.0235, -5.105, 0.0], ["H", 0.549, 0.3015, -4.744, 0.0], ["H", 0.5071, 0.8291, -3.264, 0.0], ["H", 0.4759, 0.3881, -2.526, 0.0], ["H", 0.1571, 0.3501, -1.534, 0.0], ["H", 0.8735, 0.363, -1.347, 0.0], ["H", 0.363, 0.8735, 1.347, 0.0], ["H", 0.3501, 0.1571, 1.534, 0.0], ["H", 0.3881, 0.4759, 2.526, 0.0], ["H", 0.8291, 0.5071, 3.264, 0.0], ["H", 0.3015, 0.549, 4.744, 0.0], ["H", 0.0235, 0.5672, 5.105, 0.0], ["Cu", 0.4377, 0.4377, 0.0, 0.64], ["C", 0.5341, 0.0597, -4.13, 0.0], ["C", 0.524, 0.2176, -3.926, 0.0], ["C", 0.5021, 0.9511, -3.112, 0.0], ["C", 0.483, 0.2664, -2.699, 0.0], ["C", 0.4587, 0.9964, -1.832, 0.0], ["C", 0.4505, 0.1574, -1.633, 0.0], ["C", 0.4303, 0.7196, -0.78, 0.0], ["C", 0.4263, 0.8923, -0.718, 0.0], ["C", 0.109, 0.3794, -0.592, 0.0], ["C", 0.9504, 0.3867, -0.484, 0.0], ["C", 0.3867, 0.9504, 0.484, 0.0], ["C", 0.3794, 0.109, 0.592, 0.0], ["C", 0.8923, 0.4263, 0.718, 0.0], ["C", 0.7196, 0.4303, 0.78, 0.0], ["C", 0.1574, 0.4505, 1.633, 0.0], ["C", 0.9964, 0.4587, 1.832, 0.0], ["C", 0.2664, 0.483, 2.699, 0.0], ["C", 0.9511, 0.5021, 3.112, 0.0], ["C", 0.2176, 0.524, 3.926, 0.0], ["C", 0.0597, 0.5341, 4.13, 0.0], ["O", 0.396, 0.6411, -1.817, 0.0], ["O", 0.6634, 0.4654, -0.333, 0.07], ["O", 0.4655, 0.6634, 0.333, 0.07], ["O", 0.6411, 0.396, 1.817, 0.0]], "relaxed_in": "r²SCAN+rVV10"}, "bulk_crystal": {"cell": {"a": 13.092, "b": 11.524, "c": 12.188, "beta": 111.05}, "sites": [["N", "8f", 0.0955, 0.2374, 0.2201], ["H", "8f", 0.0136, 0.3376, 0.6622], ["H", "8f", 0.0208, 0.3564, 0.4651], ["H", "8f", 0.1076, 0.1879, 0.7978], ["H", "8f", 0.157, 0.1935, 0.3954], ["H", "8f", 0.2249, 0.0646, 0.9586], ["H", "8f", 0.206, 0.4442, 0.6253], ["Cu", "4e", 0, 0.3568, 0.25], ["C", "8f", 0.0321, 0.2921, 0.0175], ["C", "8f", 0.0359, 0.2802, 0.907], ["C", "8f", 0.0991, 0.2222, 0.1105], ["C", "8f", 0.1049, 0.1967, 0.8853], ["C", "8f", 0.1621, 0.1775, 0.3098], ["C", "8f", 0.1706, 0.1274, 0.9741], ["C", "8f", 0.1707, 0.1386, 0.0896], ["C", "8f", 0.175, 0.4892, 0.3203], ["C", "8f", 0.2382, 0.0985, 0.2975], ["C", "8f", 0.2423, 0.0766, 0.188], ["O", "8f", 0.0928, 0.4774, 0.2242], ["O", "8f", 0.1881, 0.4336, 0.4114]], "relaxed_in": "r²SCAN+rVV10", "starting_structure": "a measured one from the Crystallography Open Database"}}, "values": {"exfoliation_energy_meV_per_Å2": 14.8, "exfoliation_energy_meV_per_atom": 29, "layer_band_gap_eV": 1.66, "layer_gap_is_direct": false, "layer_least_direct_gap_within_one_spin_eV": 2.12, "layer_valence_top_at": "k = (0.5, −0.5)", "layer_conduction_bottom_at": "Γ", "layer_band_gap_hse06_eV": 3.51, "layer_ionisation_energy_eV": 5.0, "layer_electron_affinity_eV": 3.34, "layer_magnetic_order": "ferromagnetic", "layer_net_moment_μB_per_formula_unit": 1.0, "layer_thickness_between_outermost_nuclei_Å": 10.21, "layer_strain_when_freed_percent": {"least": -6.5, "greatest": 3.9}, "layer_spacing_in_the_crystal_Å": 5.69, "shortest_contact_between_layers_Å": 2.11}, "ground_state": {"method": "r²SCAN+rVV10", "program": "dft", "energy_above_hull_meV_per_atom": 228, "magnetic_order": "ferromagnetic", "kind_of_order_is_decided_in_this_method": false}, "notes_on_the_results": {"notes": ["The crystal's layers may have a better stacking, from which peeling would take more, but the search for it didn't settle.", "The edges of the layer's gap belong to opposite spins.", "Where the edges lie is less sure than the gap, since other valleys may come close.", "In HSE06, by the DFT code, at the same positions and without spin–orbit coupling, the layer's gap is 3.51 eV. The crystal's gap in HSE06 is 3.44 eV.", "The remaining notes are on the crystal's structure and ground state.", "The crystal's relaxation moved far from the starting structure.", "The magnetic order is undecided, since the lowest states are too close to rank with confidence."]}, "run_times": {"this_property": ["r²SCAN+rVV10 single point, 12 runs (spin-polarised): from 27 s (39 atoms, 9 k-points, cell with vacuum) to 52 s (78 atoms, 3×3×3 k-mesh) on 16 vCPUs (AMD EPYC), summing to 7.7 min.", "r²SCAN+rVV10 relaxation in a fixed cell, 10 runs (39 atoms, 9 k-points, spin-polarised, cell with vacuum): from 45 s (5 steps) to 95 s (17 steps) on 16 vCPUs (AMD EPYC), summing to 10 min.", "r²SCAN+rVV10 single point with band energies, 2 runs (39 atoms, 9 k-points, spin-polarised, cell with vacuum): 72 s (bands at 20 k-points) and 1.9 min (bands at 36 k-points) on 16 vCPUs (AMD EPYC).", "HSE06 single point with band energies, 2 runs (spin-polarised): 53 s (39 atoms, 4 k-points, bands at 2 k-points, cell with vacuum) and 76 s (78 atoms, 9 k-points, bands at 3 k-points) on 32 vCPUs (AMD EPYC).", "Together these used 6.7 vCPU-hours."]}}